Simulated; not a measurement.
{"formula": "Sc5SnSi2", "space_group": "I4/mcm", "property": "orbital make-up of the electronic states", "method": {"name": "r²SCAN, with Löwdin's projections of the states", "program": "our DFT code", "known_error": "In our tests on 61 crystals, our DFT code and VASP agreed within 0.05 eV on a centre and 1 point on a share nine times in ten, but another choice of orbitals often changes a share by 10 to 60% of itself, and typically moves a centre by 0.1 eV, or by 0.3 for an early metal's d and 0.7 for a metal's p."}, "notes": ["Our DFT code projects the states on free atoms' orbitals, made orthogonal by Löwdin's method, and our own script averages over energy, so counts and shares are approximate.", "A shell's centre is the mean energy of the middle 80% of its filled states, over all its element's atoms, and its marks are the means around their 10% and 90% points. Its count includes its share of the bonds, so a formally empty shell has one too.", "Energies are from the Fermi level, and states are counted down to −17 eV. A shell may have gaps between its marks, so its centre is a mean and needn't be a level. Weight in a distant band can pull a mark far out, and the centre too.", "Densities of states are of both spins, and are converged to about 5%, except beside narrow peaks and in dips. Those at the Fermi level are averaged over about 0.1 eV, so beside a steep edge they take in its tail.", "The rest of the states lies in shells that aren't named, such as most elements' outer s, or in no orbital, as between the atoms. Most metals' empty p shells aren't projected on, so their neighbours' counts and shares take in part of that weight.", "The d shell of Sc is wide enough to take in part of the neighbours' states, so its weight in the filled states and at the Fermi level can be too high.", "These states are calculated without spin–orbit coupling, which would split Sn 5p."], "caution": "The crystal's structure or ground state is in some doubt; see the notes after the results.", "values": {"filled_shells": {"Sc 3d": {"electrons_per_atom": 1.8, "centre_eV": -1.63, "lower_mark_eV": -5.2, "upper_mark_eV": -0.2}, "Sn 5s": {"electrons_per_atom": 1.4, "centre_eV": -7.89, "lower_mark_eV": -8.2, "upper_mark_eV": -6.0}, "Sn 5p": {"electrons_per_atom": 3.5, "centre_eV": -2.43, "lower_mark_eV": -4.0, "upper_mark_eV": -1.3}, "Si 3p": {"electrons_per_atom": 3.3, "centre_eV": -2.67, "lower_mark_eV": -4.8, "upper_mark_eV": -1.2}}, "states_at_the_fermi_level_per_eV_per_atom": 0.94, "mean_states_per_eV_per_atom_in_ranges_from_the_fermi_level": {"−1.5 to 0 eV": 0.56, "−0.3 to 0 eV": 0.83, "0 to 0.3 eV": 0.98, "0 to 1.5 eV": 0.83}, "shares_at_the_fermi_level_percent": {"Sc 3d": 85, "Si 3p": 4, "Sn 5p": 1, "the rest": 10}, "states_at_the_fermi_level_per_eV_per_atom_of_its_element": {"Sc 3d": 1.27, "Sn 5s": 0.01, "Sn 5p": 0.096, "Si 3p": 0.15}}, "structure": {"cell": {"a": 7.236, "c": 12.795}, "sites": [["Sc", "4c", 0, 0, 0], ["Sc", "16l", 0.1621, 0.6621, 0.1405], ["Sn", "4a", 0, 0, 0.25], ["Si", "8h", 0.3656, 0.8656, 0]], "relaxed_in": "r²SCAN", "starting_structure": "a calculated one from the Alexandria database"}, "ground_state": {"method": "r²SCAN", "program": "our DFT code", "energy_above_hull_meV_per_atom": 30, "magnetic_order": "ferromagnetic"}, "notes_on_the_results": {"notes": ["Within 1.5 eV of the Fermi level the density of states, per eV and atom and averaged over about 0.1 eV, is highest (1.33) at +0.40 eV. It stays above half of that from −0.38 to +0.88 eV. Within 1.5 eV of the Fermi level it is lowest (0.23) at −1.05 eV.", "The remaining notes are on the crystal's structure and ground state.", "DFT often gives a metal weak moments that the real one lacks, so this one's may not be real."]}, "run_times": {"this_property": ["Our DFT code, r²SCAN single point with density of states (16 atoms, 6×6×6 k-mesh, 11×11×11 k-mesh for the density of states, spin-polarised): 81 s on 16 vCPUs (AMD EPYC)."]}}